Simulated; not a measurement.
{"formula": "Hf4CO", "space_group": "I4_1md", "property": "electric field gradients and quadrupole couplings", "method": {"name": "r²SCAN", "program": "dft", "known_error": "In our tests on 74 crystals, 83 quadrupole couplings of various elements lay typically 10% from the measured ones, and within 25% four times in five, though small ones can be far off."}, "notes": ["The gradients are for atoms at rest. Vzz is the tensor's principal value of largest size. A coupling is the size of eQVzz/h, for the isotope's tabulated quadrupole moment Q (Stone, IAEA, INDC(NDS)-0833, 2021). A site's number counts its element's sites in the structure's order.", "Spin–orbit coupling is left out, which can move the gradients at and beside Hf. In our tests it moved some heavy elements' by next to nothing, and Bi's in Bi₂Se₃ by over half."], "caution": "Some of these results are doubtful; see the notes after them.", "structure": {"cell": {"a": 7.588, "c": 6.565}, "sites": [["Hf", "8b", 0, 0.2053, 0], ["Hf", "8b", 0, 0.2055, 0.4991], ["C", "4a", 0, 0, 0.2452], ["O", "4a", 0, 0, 0.7541]], "relaxed_in": "r²SCAN", "starting_structure": "a calculated one from the Alexandria database"}, "values": {"sites": {"Hf1": {"Vzz_1e21_V_per_m2": -19.7, "asymmetry": 0.11, "isotope": "177Hf", "quadrupole_coupling_size_MHz": 1609, "highest_NQR_line_MHz": 344}, "Hf2": {"Vzz_1e21_V_per_m2": -31.9, "asymmetry": 0.4, "isotope": "177Hf", "quadrupole_coupling_size_MHz": 2596, "highest_NQR_line_MHz": 547}, "C": {"Vzz_1e21_V_per_m2": -0.51, "asymmetry": 0.08}, "O": {"Vzz_1e21_V_per_m2": 0.56, "asymmetry": 0.1, "Vzz_axis": "along c", "isotope": "17O", "quadrupole_coupling_size_MHz": 0.346, "highest_NQR_line_MHz": 0.103}}}, "ground_state": {"method": "r²SCAN", "program": "dft", "energy_above_hull_meV_per_atom": 69, "magnetic_order": "none"}, "notes_on_the_results": {"notes": ["By Löwdin's projections, O's p orbital along the axis of Vzz holds 1.62 electrons, and the two across it 1.63 each on average. These counts move charge from anions to cations, so they compare only between sites with like neighbours, and to about 0.03 electron. In our tests an imbalance of under 0.2 electron followed the gradient poorly.", "At Hf1, Hf2 and C, a coarser mesh of k-points may change the gradient by up to a quarter, or by 0.04 × 10²¹ V/m² where it is small."]}, "run_times": {"this_property": ["r²SCAN single point with electric field gradients (12 atoms, 10×10×10 k-mesh): 25 s on 16 vCPUs (AMD EPYC).", "r²SCAN single point with electric field gradients (12 atoms, 8×8×8 k-mesh): 41 s on 4 vCPUs (AMD EPYC).", "r²SCAN single point (12 atoms, 8×8×8 k-mesh): 62 s on 4 vCPUs (AMD EPYC).", "Together these used 14 vCPU-minutes."]}}